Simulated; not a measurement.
{"formula": "KMgPO4·H2O", "space_group": "Pmn2_1", "property": "infrared spectrum", "method": {"name": "r²SCAN, from the harmonic vibrations at Γ and the Born charges", "program": "dft", "known_error": "In our tests of r²SCAN on 200 measured infrared and Raman lines of 41 crystals, half of the frequencies were within 1.6% and nine in ten within 7%, soft ones worst, but no intensity was compared with a measurement."}, "notes": ["By symmetry, the optical modes are 12A2, seen in Raman spectra alone; and 17A1 + 11B1 + 17B2, seen in both Raman and infrared spectra.", "Only a few kinds of bond are examined in naming a mode's motion, so it may also stretch others.", "The lines are at their harmonic, transverse frequencies. Stability away from Γ wasn't calculated. Intensities are areas, averaged over directions and for a mole of the formula as it's written. A relative one has the largest as 100, and is null where symmetry forbids the line. Brackets give the direction of the field that is absorbed. Only the main shares of the kinetic energy are given.", "Harmonic stretches of bonds to H lie several per cent above the real ones.", "The remaining notes are on the crystal's structure and ground state.", "The gap in r²SCAN is typically 20 to 30% too narrow, by our tests."], "caution": "Some of these results are doubtful; see the notes after them.", "structure": {"cell": {"a": 5.575, "b": 8.227, "c": 4.753}, "sites": [["K", "2a", 0, 0.0414, 0], ["Mg", "2a", 0, 0.4831, 0.1261], ["H", "4b", 0.1394, 0.3017, 0.5499], ["P", "2a", 0, 0.7105, 0.5575], ["O", "2a", 0, 0.2887, 0.4278], ["O", "2a", 0, 0.6798, 0.8748], ["O", "2a", 0, 0.8915, 0.4952], ["O", "4b", 0.2204, 0.6239, 0.4174]], "relaxed_in": "r²SCAN", "starting_structure": "a measured one from the Crystallography Open Database"}, "values": {"infrared_active_lines": 45, "strongest_line_cm-1": 3575, "its_intensity_km_per_mol": 976, "total_intensity_km_per_mol": 6182, "highest_polar_longitudinal_frequency_cm-1": 3601, "lines": [{"frequency_cm-1": 84, "symmetry": "B1 (∥ a)", "relative_intensity": 0, "raman_active": true, "kinetic_energy": "K 44%, O 39%"}, {"frequency_cm-1": 101, "symmetry": "A1 (∥ c)", "relative_intensity": 0, "raman_active": true, "kinetic_energy": "K 94%"}, {"frequency_cm-1": 106, "symmetry": "A2", "relative_intensity": null, "raman_active": true, "kinetic_energy": "K 49%, H 35%"}, {"frequency_cm-1": 109, "symmetry": "B1 (∥ a)", "relative_intensity": 17, "raman_active": true, "kinetic_energy": "H 55%, K 22%, O 18%"}, {"frequency_cm-1": 118, "symmetry": "A1 (∥ c)", "relative_intensity": 2, "raman_active": true, "kinetic_energy": "K 59%, O 31%"}, {"frequency_cm-1": 119, "symmetry": "B2 (∥ b)", "relative_intensity": 3, "raman_active": true, "kinetic_energy": "K 71%, O 21%"}, {"frequency_cm-1": 140, "symmetry": "B2 (∥ b)", "relative_intensity": 8, "raman_active": true, "kinetic_energy": "K 69%, O 21%"}, {"frequency_cm-1": 142, "symmetry": "A2", "relative_intensity": null, "raman_active": true, "kinetic_energy": "O 42%, H 30%, P 16%"}, {"frequency_cm-1": 163, "symmetry": "A2", "relative_intensity": null, "raman_active": true, "kinetic_energy": "O 57%, H 20%, K 18%"}, {"frequency_cm-1": 170, "symmetry": "B2 (∥ b)", "relative_intensity": 0, "raman_active": true, "kinetic_energy": "O 70%, P 18%"}, {"frequency_cm-1": 174, "symmetry": "A2", "relative_intensity": null, "raman_active": true, "kinetic_energy": "O 61%, K 25%"}, {"frequency_cm-1": 177, "symmetry": "B1 (∥ a)", "relative_intensity": 0, "raman_active": true, "kinetic_energy": "O 67%, H 20%", "motion": "turns PO₄ groups"}, {"frequency_cm-1": 187, "symmetry": "A1 (∥ c)", "relative_intensity": 0, "raman_active": true, "kinetic_energy": "O 73%, K 15%"}, {"frequency_cm-1": 197, "symmetry": "B2 (∥ b)", "relative_intensity": 0, "raman_active": true, "kinetic_energy": "O 46%, K 23%, Mg 19%"}, {"frequency_cm-1": 199, "symmetry": "A1 (∥ c)", "relative_intensity": 2, "raman_active": true, "kinetic_energy": "O 64%, Mg 18%"}, {"frequency_cm-1": 224, "symmetry": "A2", "relative_intensity": null, "raman_active": true, "kinetic_energy": "O 70%, Mg 22%"}, {"frequency_cm-1": 228, "symmetry": "A1 (∥ c)", "relative_intensity": 6, "raman_active": true, "kinetic_energy": "O 82%"}, {"frequency_cm-1": 241, "symmetry": "B2 (∥ b)", "relative_intensity": 0, "raman_active": true, "kinetic_energy": "O 84%", "motion": "shifts H₂O groups"}, {"frequency_cm-1": 248, "symmetry": "B1 (∥ a)", "relative_intensity": 8, "raman_active": true, "kinetic_energy": "O 62%, Mg 35%"}, {"frequency_cm-1": 255, "symmetry": "B2 (∥ b)", "relative_intensity": 0, "raman_active": true, "kinetic_energy": "O 93%", "motion": "turns PO₄ groups"}, {"frequency_cm-1": 266, "symmetry": "A1 (∥ c)", "relative_intensity": 4, "raman_active": true, "kinetic_energy": "O 77%, P 16%"}, {"frequency_cm-1": 282, "symmetry": "B1 (∥ a)", "relative_intensity": 6, "raman_active": true, "kinetic_energy": "O 80%"}, {"frequency_cm-1": 284, "symmetry": "A2", "relative_intensity": null, "raman_active": true, "kinetic_energy": "O 79%"}, {"frequency_cm-1": 321, "symmetry": "A1 (∥ c)", "relative_intensity": 18, "raman_active": true, "kinetic_energy": "Mg 78%, O 18%", "motion": "stretches Mg–O"}, {"frequency_cm-1": 343, "symmetry": "B1 (∥ a)", "relative_intensity": 17, "raman_active": true, "kinetic_energy": "O 60%, Mg 31%", "motion": "stretches Mg–O"}, {"frequency_cm-1": 346, "symmetry": "A2", "relative_intensity": null, "raman_active": true, "kinetic_energy": "O 51%, Mg 44%"}, {"frequency_cm-1": 353, "symmetry": "B2 (∥ b)", "relative_intensity": 0, "raman_active": true, "kinetic_energy": "Mg 66%, O 32%", "motion": "stretches Mg–O"}, {"frequency_cm-1": 356, "symmetry": "A1 (∥ c)", "relative_intensity": 4, "raman_active": true, "kinetic_energy": "Mg 67%, O 30%", "motion": "stretches Mg–O"}, {"frequency_cm-1": 422, "symmetry": "B2 (∥ b)", "relative_intensity": 18, "raman_active": true, "kinetic_energy": "Mg 77%, O 16%", "motion": "stretches Mg–O"}, {"frequency_cm-1": 445, "symmetry": "A2", "relative_intensity": null, "raman_active": true, "kinetic_energy": "O 89%", "motion": "bends PO₄ groups"}, {"frequency_cm-1": 445, "symmetry": "B1 (∥ a)", "relative_intensity": 0, "raman_active": true, "kinetic_energy": "O 89%", "motion": "bends PO₄ groups"}, {"frequency_cm-1": 461, "symmetry": "A1 (∥ c)", "relative_intensity": 2, "raman_active": true, "kinetic_energy": "O 91%", "motion": "bends PO₄ groups"}, {"frequency_cm-1": 469, "symmetry": "B2 (∥ b)", "relative_intensity": 0, "raman_active": true, "kinetic_energy": "O 94%", "motion": "bends PO₄ groups"}, {"frequency_cm-1": 553, "symmetry": "A1 (∥ c)", "relative_intensity": 6, "raman_active": true, "kinetic_energy": "O 80%, P 17%", "motion": "bends PO₄ groups"}, {"frequency_cm-1": 564, "symmetry": "B2 (∥ b)", "relative_intensity": 15, "raman_active": true, "kinetic_energy": "O 78%, P 19%", "motion": "bends PO₄ groups"}, {"frequency_cm-1": 565, "symmetry": "B1 (∥ a)", "relative_intensity": 7, "raman_active": true, "kinetic_energy": "O 72%, P 26%", "motion": "bends PO₄ groups"}, {"frequency_cm-1": 567, "symmetry": "A2", "relative_intensity": null, "raman_active": true, "kinetic_energy": "O 72%, P 22%", "motion": "bends PO₄ groups"}, {"frequency_cm-1": 623, "symmetry": "A1 (∥ c)", "relative_intensity": 18, "raman_active": true, "kinetic_energy": "O 70%, P 28%", "motion": "bends PO₄ groups"}, {"frequency_cm-1": 642, "symmetry": "B2 (∥ b)", "relative_intensity": 2, "raman_active": true, "kinetic_energy": "O 68%, P 26%", "motion": "bends PO₄ groups"}, {"frequency_cm-1": 828, "symmetry": "B2 (∥ b)", "relative_intensity": 32, "raman_active": true, "kinetic_energy": "H 92%", "motion": "turns H₂O groups"}, {"frequency_cm-1": 830, "symmetry": "A1 (∥ c)", "relative_intensity": 0, "raman_active": true, "kinetic_energy": "H 85%", "motion": "turns H₂O groups"}, {"frequency_cm-1": 850, "symmetry": "B1 (∥ a)", "relative_intensity": 0, "raman_active": true, "kinetic_energy": "H 98%", "motion": "turns H₂O groups"}, {"frequency_cm-1": 851, "symmetry": "A2", "relative_intensity": null, "raman_active": true, "kinetic_energy": "H 88%", "motion": "turns H₂O groups"}, {"frequency_cm-1": 929, "symmetry": "B1 (∥ a)", "relative_intensity": 90, "raman_active": true, "kinetic_energy": "O 58%, P 41%", "motion": "stretches P–O antisymmetrically"}, {"frequency_cm-1": 933, "symmetry": "B2 (∥ b)", "relative_intensity": 13, "raman_active": true, "kinetic_energy": "O 93%", "motion": "stretches P–O"}, {"frequency_cm-1": 935, "symmetry": "A1 (∥ c)", "relative_intensity": 8, "raman_active": true, "kinetic_energy": "O 92%", "motion": "stretches P–O"}, {"frequency_cm-1": 968, "symmetry": "A2", "relative_intensity": null, "raman_active": true, "kinetic_energy": "O 51%, P 39%", "motion": "stretches P–O antisymmetrically"}, {"frequency_cm-1": 1036, "symmetry": "A1 (∥ c)", "relative_intensity": 79, "raman_active": true, "kinetic_energy": "O 64%, P 34%", "motion": "stretches P–O antisymmetrically"}, {"frequency_cm-1": 1047, "symmetry": "B2 (∥ b)", "relative_intensity": 9, "raman_active": true, "kinetic_energy": "O 63%, P 35%", "motion": "stretches P–O antisymmetrically"}, {"frequency_cm-1": 1102, "symmetry": "B2 (∥ b)", "relative_intensity": 54, "raman_active": true, "kinetic_energy": "O 57%, P 43%", "motion": "stretches P–O antisymmetrically"}, {"frequency_cm-1": 1152, "symmetry": "A1 (∥ c)", "relative_intensity": 5, "raman_active": true, "kinetic_energy": "O 54%, P 44%", "motion": "stretches P–O antisymmetrically"}, {"frequency_cm-1": 1568, "symmetry": "A1 (∥ c)", "relative_intensity": 35, "raman_active": true, "kinetic_energy": "H 90%", "motion": "bends H₂O groups"}, {"frequency_cm-1": 1576, "symmetry": "B2 (∥ b)", "relative_intensity": 0, "raman_active": true, "kinetic_energy": "H 90%", "motion": "bends H₂O groups"}, {"frequency_cm-1": 3543, "symmetry": "A1 (∥ c)", "relative_intensity": 41, "raman_active": true, "kinetic_energy": "H 96%", "motion": "stretches O–H symmetrically"}, {"frequency_cm-1": 3548, "symmetry": "B2 (∥ b)", "relative_intensity": 2, "raman_active": true, "kinetic_energy": "H 96%", "motion": "stretches O–H symmetrically"}, {"frequency_cm-1": 3575, "symmetry": "B1 (∥ a)", "relative_intensity": 100, "raman_active": true, "kinetic_energy": "H 92%", "motion": "stretches O–H antisymmetrically"}, {"frequency_cm-1": 3577, "symmetry": "A2", "relative_intensity": null, "raman_active": true, "kinetic_energy": "H 92%", "motion": "stretches O–H antisymmetrically"}]}, "ground_state": {"method": "r²SCAN", "program": "dft", "energy_above_hull_meV_per_atom": 0, "magnetic_order": "none"}, "notes_on_the_results": {"notes": ["The second strongest line, at 929 cm⁻¹, is 90% as strong as the strongest, so a small error could make them change places.", "The Born charges, as means over directions and each element's atoms, are 1.19 for K, 2.06 for Mg, 0.59 for H, 3.21 for P and −1.53 for O. A line's dipole needn't follow from the mean Born charges, since their principal values run from −2.44 to −0.95 for O.", "The polar mode at 109 cm⁻¹ is so soft that a small error in the forces would move it far.", "In this method a strain lowers the structure's energy, so it is mechanically unstable, and these values are for it undistorted."]}, "run_times": {"this_property": ["r²SCAN DFPT Γ-point phonons, permittivity and Born charges with their ground state (20 atoms, 48 k-points, further k-points of its own for the field's response): 44 s on 16 vCPUs (AMD EPYC)."]}}